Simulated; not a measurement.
{"conductor": "Mo (bcc)", "boundary": "Σ11 (332)[1-10] symmetric tilt boundary", "disorientation_deg": 50.5, "guest": "Ti", "series": ["The resistance that guests add to the Σ11 (332)[1-10] symmetric tilt boundary of Mo (bcc)", "The resistance that Ti adds to conductors' grain boundaries"], "method": "Landauer transmission at zero bias between two semi-infinite perfect crystals, from plane-wave PAW DFT in our DFT code, in r²SCAN, PBEsol and LAK (the meta-GGA of Lebeda, Aschebrock and Kümmel), all on one structure. The junction's potential comes from a slab of 72 atoms, with about 15 Å or more of each crystal, k-points that span 38 Å or more, a Gaussian smearing of 0.1 eV and no search for lower electronic states. Each crystal's potential comes from a bulk run of its own. The plane waves fade out smoothly around 450 eV in r²SCAN, 330 eV in PBEsol and 570 eV in LAK. The conductance per area, G, is averaged over the electrons' energies at 300 K, with the atoms at rest, and is summed over 1,456 inequivalent k-points in r²SCAN, which the program refined. With G₁ and G₂ the perfect crystals' ballistic conductances, the specific resistance is 1/G − (1/G₁ + 1/G₂)/2, a formula that takes the arriving electrons' directions to be randomised. 1 fΩ m² is 10⁻¹⁵ Ω m². Those sizes and methods are of the cell with 4.3 guests per nm². The clean boundary has the same cutoffs, in its own repeat.", "structure_found_by": "The clean boundary is flat, ordered and at 0 K. 5,443 trials on interatomic potentials, ranked by the learned potential PET-MAD, proposed its forms. r²SCAN relaxed the best in a periodic bicrystal, whose boundaries are about 13 Å apart, and this is the lowest that ended soundly, or the simplest that ties with it. It was then set between two perfect crystals at r²SCAN's lattice, which were held at the offset of that bicrystal's grains, and r²SCAN relaxed the 19 Å between them again, in a slab with about 7 Å or more of each. At 1.07 guests per nm², a learned potential proposed the guest's sites, r²SCAN relaxed 6 of them, and the lowest sound one was taken. Each denser cell starts from that site in a smaller repeat, with no new search, so it needn't be the lowest form at its coverage, and whether it would form wasn't calculated. Every cell was relaxed as a bicrystal with guests at one of its two boundaries, whose grains could part and slide, and then between perfect crystals as the clean one was. The guests are an ordered array, and not a random one. The dilute guest had no moment over 0.1 μB, so no cell has spin.", "tests": "On 15 ordered grain boundaries in 11 conductors, 25 Å of each crystal in the slab changed the resistance by at most 0.5%. Relaxing a region about 10 Å thicker around each of those boundaries changed its resistance by at most 2%. As a second code, SIESTA with TBtrans repeated 200 of our smaller ordered boundaries in PBEsol, on the same structures and by the same formula. Of those, 95 had a guest, and 183 were drawn at random. It gave no result on 2 more. Our DFT code's whole resistance differed from SIESTA's by a median 1.3%, and by at most 20%. In seven null tests, in which the guest was the host's own atom in a shaken supercell, the resistance came within 1.5% of the clean boundary's, and our margin for a real change is twice that. Without the refined run, what the guests add in the main method moved by a median 0.2% of the clean boundary's resistance, and by at most 3%, in 51 cells of 19 cases. A null test at copper's coherent twin was then 3.6% off, so without that run the margin is 7% at a boundary that reflects under a tenth.", "lab_check": "We found no usable measurement of what a known amount of an impurity adds to a boundary's resistance. On elemental metals' clean boundaries this method missed its lab check, as in earlier studies, since real polycrystals resisted up to several times as much.", "the_dilute_site": {"about": "In r²SCAN, PBEsol and RPBE, on r²SCAN's structures, scaled to each method's lattice, at a fixed length and at 0 K. A negative energy favours the boundary over the guest's lowest site in the bulk. In 20 tests, twice the area moved such an energy by about 0.04 eV on average (3 to 6% of the mean size), and by 0.2 eV at most. The lab check above isn't of these energies.", "sort": "in place of Mo", "distance_from_the_boundary's_plane_A": 0.74, "segregation_energy_eV": {"r²SCAN": 0.1, "PBEsol": 0.13, "RPBE": 0.09}}, "by_coverage": [{"guests_per_nm2": 1.07, "guests'_spacing_along_their_rows_and_between_those_A": [10.3, 9.0], "doubts": ["Some of these results are doubtful; see the notes after them."], "results": {"r²SCAN": {"specific_resistance_fOhm_m2": 0.892, "conductance_per_fOhm_m2": 0.5806, "perfect_crystal's_ballistic_conductance_per_fOhm_m2": 1.2, "percent_of_channels_reflected": 51.8, "program's_estimate_of_the_k_sum's_error_in_the_conductance_percent": 0.8}, "PBEsol": {"specific_resistance_fOhm_m2": 0.863, "conductance_per_fOhm_m2": 0.6006, "perfect_crystal's_ballistic_conductance_per_fOhm_m2": 1.25, "percent_of_channels_reflected": 51.8, "program's_estimate_of_the_k_sum's_error_in_the_conductance_percent": 0.9}, "LAK": {"specific_resistance_fOhm_m2": 0.938, "conductance_per_fOhm_m2": 0.5548, "perfect_crystal's_ballistic_conductance_per_fOhm_m2": 1.16, "percent_of_channels_reflected": 52.1, "program's_estimate_of_the_k_sum's_error_in_the_conductance_percent": 0.8}}, "clean_boundary's_specific_resistance_fOhm_m2": {"r²SCAN": 0.914, "PBEsol": 0.885, "LAK": 0.957}, "added_resistance_fOhm_m2": {"r²SCAN": -0.023, "PBEsol": -0.022, "LAK": -0.019}, "added_as_percent_of_the_clean": {"r²SCAN": -2, "PBEsol": -3, "LAK": -2}, "agreement": "The change is within our margin of 3% in every method.", "in_r²SCAN": {"guest's_neighbours_within_1.25_times_its_shortest_bonds_A": {"Mo": [2.7, 2.7, 2.91, 2.91, 2.91, 2.91, 2.91, 3.06, 3.11, 3.21, 3.22, 3.34]}, "widening_over_the_clean_boundary_A": 0.0, "grains'_slide_from_the_start_A": 0.07, "largest_change_in_a_distance_under_3.5_A_from_the_start_A": 0.05, "guest's_Bader_charge_e": 1.22}, "notes_on_the_results": {"doubts": ["In r²SCAN and PBEsol and LAK this cell or the clean one lacks the second, refined self-consistent run, so their difference is less sure.", "In the transmission's longer slab r²SCAN leaves a force of 0.12 eV/Å on a relaxed atom."]}}, {"guests_per_nm2": 4.3, "guests'_spacing_along_their_rows_and_between_those_A": [4.5, 5.2], "doubts": ["Some of these results are doubtful; see the notes after them."], "results": {"r²SCAN": {"specific_resistance_fOhm_m2": 0.888, "conductance_per_fOhm_m2": 0.5819, "perfect_crystal's_ballistic_conductance_per_fOhm_m2": 1.2, "percent_of_channels_reflected": 51.7, "program's_estimate_of_the_k_sum's_error_in_the_conductance_percent": 0.6}, "PBEsol": {"specific_resistance_fOhm_m2": 0.855, "conductance_per_fOhm_m2": 0.6033, "perfect_crystal's_ballistic_conductance_per_fOhm_m2": 1.25, "percent_of_channels_reflected": 51.6, "program's_estimate_of_the_k_sum's_error_in_the_conductance_percent": 0.7}, "LAK": {"specific_resistance_fOhm_m2": 0.934, "conductance_per_fOhm_m2": 0.5562, "perfect_crystal's_ballistic_conductance_per_fOhm_m2": 1.16, "percent_of_channels_reflected": 51.9, "program's_estimate_of_the_k_sum's_error_in_the_conductance_percent": 0.7}}, "clean_boundary's_specific_resistance_fOhm_m2": {"r²SCAN": 0.914, "PBEsol": 0.885, "LAK": 0.957}, "added_resistance_fOhm_m2": {"r²SCAN": -0.026, "PBEsol": -0.031, "LAK": -0.023}, "added_as_percent_of_the_clean": {"r²SCAN": -3, "PBEsol": -3, "LAK": -2}, "agreement": "The change is within our margin of 3% in some of the methods.", "in_r²SCAN": {"guest's_neighbours_within_1.25_times_its_shortest_bonds_A": {"Mo": [2.65, 2.65, 2.9, 2.9, 2.9, 2.91, 3.01, 3.02, 3.15, 3.18, 3.27, 3.27]}, "widening_over_the_clean_boundary_A": -0.01, "grains'_slide_from_the_start_A": 0.23, "largest_change_in_a_distance_under_3.5_A_from_the_start_A": 0.17, "guest's_Bader_charge_e": 1.2}, "notes_on_the_results": {"doubts": ["In r²SCAN and PBEsol and LAK this cell or the clean one lacks the second, refined self-consistent run, so their difference is less sure.", "In the transmission's longer slab r²SCAN leaves a force of 0.14 eV/Å on a relaxed atom."]}}], "the_boundary": {"about": "In r²SCAN, for the clean boundary in the periodic bicrystal. A bond joins atoms within 3.8 Å. An atom is disturbed if its neighbours lie, as a root mean square, over a tenth of the shortest bond from their places in either grain.", "lattice_constants_A": [3.151, 3.151, 3.151], "energy_J_m2": 1.934, "excess_volume_A3_per_A2": 0.22, "repeat's_area_A2": 23.3, "the_boundary's_plane_is": "a glide plane", "disturbed_atoms_per_nm2": 25.8, "net_bonds_missing_per_nm2": 0.0, "shortest_distances_A": {"bicrystal": {"Mo–Mo": 2.53}, "bulk": {"Mo–Mo": 2.73}}}, "structure_at_4.3_guests_per_nm2": {"guest's_place_among_the_atoms_between_counted_from_0": 13, "repeat_in_the_plane_A": [[4.4559, 0.0, 0.0], [0.0, 5.225, 0.0]], "lower_crystal": {"fills_the_heights_below_A": 3.47, "vectors_A": [[-4.4559, 0.0, 0.0], [0.0, -5.225, 0.0], [2.2279, -1.425, 0.6717]], "atoms_A": [["Mo", 2.229, 3.893, 6.493]]}, "atoms_between_A": [["Mo", 2.229, 4.361, 3.807], ["Mo", 0.001, 2.946, 4.489], ["Mo", 2.229, 1.517, 5.151], ["Mo", 0.001, 0.096, 5.816], ["Mo", 2.229, 3.895, 6.499], ["Mo", 0.001, 2.471, 7.153], ["Mo", 2.229, 1.041, 7.846], ["Mo", 0.001, 4.847, 8.488], ["Mo", 2.229, 3.418, 9.175], ["Mo", 0.001, 2.01, 9.827], ["Mo", 2.23, 0.51, 10.575], ["Mo", 0.002, 4.337, 11.052], ["Mo", 0.004, 1.532, 12.304], ["Ti", 2.232, 2.972, 12.321], ["Mo", 0.007, 4.348, 13.572], ["Mo", 2.234, 0.518, 14.056], ["Mo", 0.006, 2.014, 14.79], ["Mo", 2.235, 3.42, 15.443], ["Mo", 0.006, 4.85, 16.131], ["Mo", 2.235, 1.042, 16.773], ["Mo", 0.007, 2.473, 17.461], ["Mo", 2.235, 3.894, 18.122], ["Mo", 0.007, 0.098, 18.807], ["Mo", 2.235, 1.523, 19.467], ["Mo", 0.007, 2.946, 20.142], ["Mo", 2.235, 4.368, 20.819], ["Mo", 0.007, 0.568, 21.475], ["Mo", 2.235, 1.987, 22.153]], "upper_crystal": {"fills_the_heights_above_A": 22.493, "vectors_A": [[4.4559, 0.0, 0.0], [0.0, 5.225, 0.0], [-2.2279, 1.425, 0.6717]], "atoms_A": [["Mo", 2.235, 1.516, 19.47]]}}, "notes_on_the_results": {"doubts": ["In r²SCAN the guest hardly binds to this boundary, if at all, so it wouldn't gather there. Its site lies 0.7 Å from the plane."]}, "run_times": ["r²SCAN relaxation between two leads, in our DFT code, 2 runs (48 atoms): 47 to 140 s each on 16 vCPUs (AMD EPYC, Intel Xeon 6975P-C).", "r²SCAN relaxation of a bicrystal and its third vector, in our DFT code, 2 runs (152 atoms): 144 to 653 s each on 32 vCPUs (AMD EPYC 9755).", "r²SCAN relaxation between two leads, in our DFT code (192 atoms): 500 s on 32 vCPUs (Intel Xeon).", "r²SCAN transmission in our DFT code (288 atoms): 17,554 s on 32 vCPUs (AMD EPYC).", "PBEsol transmission in our DFT code (288 atoms): 13,804 s on 32 vCPUs (Intel Xeon).", "LAK transmission in our DFT code, in which at least one calculation stopped for want of memory (288 atoms): 1,057 s on 32 vCPUs (Intel Xeon).", "LAK transmission in our DFT code (288 atoms): 679 s on one H100.", "r²SCAN transmission in our DFT code, 2 runs (72 atoms): 1,141 to 2,646 s each on 16 vCPUs (Intel Xeon 6975P-C).", "PBEsol transmission in our DFT code, 2 runs (72 atoms): 1,001 to 2,669 s each on 16 vCPUs (Intel Xeon 6975P-C).", "LAK transmission in our DFT code, 2 runs (72 atoms): 717 to 3,230 s each on 16 vCPUs (AMD EPYC, Intel Xeon 6975P-C).", "r²SCAN relaxation of a bicrystal and its third vector, in our DFT code, 2 runs (38 atoms): 36 to 140 s each on 16 vCPUs (AMD EPYC, Intel Xeon 6975P-C)."]}